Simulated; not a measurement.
{"formula": "Ba2PdHfO6", "space_group": "Fm-3m", "property": "spin–orbit splittings at the band edges", "method": {"name": "r²SCAN with spin–orbit coupling", "program": "dft", "known_error": "In our tests on 11 semiconductors with no atom heavier than tellurium, r²SCAN's split-off energies were typically 5% under the measured ones (in Carrier and Wei, arXiv:cond-mat/0403409), while its gaps are usually too narrow, and its spin splittings have had only one test against measurement (Sakano et al., arXiv:1205.3005)."}, "notes": ["The bands, and so the gap, were made self-consistent with spin–orbit coupling, with no atom moved.", "The crystal has an inversion, which with time reversal keeps every level twofold, so no band's spins are split.", "The remaining notes are on the crystal's structure and ground state.", "In our tests on compounds of Rh, Ir, Pd, Pt or Au with oxygen or a halogen, the gap in r²SCAN was typically 30 to 50% narrower than HSE06's, which may itself be too wide."], "values": {"r²SCAN_gap_without_the_coupling_eV": 1.53, "r²SCAN_gap_with_the_coupling_eV": 1.48, "valence_top_at": "X", "conduction_bottom_at": "X", "valence_spin_splitting_meV": 0, "valence_spin_splitting_coefficient_α_eV_Å": 0, "conduction_spin_splitting_meV": 0, "conduction_spin_splitting_coefficient_α_eV_Å": 0}, "structure": {"cell": {"a": 8.168}, "sites": [["Ba", "8c", 0.25, 0.25, 0.25], ["Pd", "4a", 0, 0, 0], ["Hf", "4b", 0.5, 0.5, 0.5], ["O", "24e", 0.2469, 0, 0]], "relaxed_in": "r²SCAN", "starting_structure": "a calculated one from the Alexandria database"}, "ground_state": {"method": "r²SCAN", "program": "dft", "energy_above_hull_meV_per_atom": 25, "magnetic_order": "none"}, "notes_on_the_results": {"notes": ["Without the coupling, neither edge is a threefold level that lies clear of the other bands, so no split-off energy is given."]}, "run_times": {"this_property": ["r²SCAN+SOC single point with band energies (10 atoms, 4×4×4 k-mesh, with a search for the band edges over many further k-points): 8 s on 16 vCPUs (AMD EPYC)."]}}